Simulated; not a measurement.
{"formula": "AgV3O8", "space_group": "P2_1/m", "property": "dielectric response", "method": {"name": "r²SCAN perturbation theory, at 0 K", "program": "dft", "known_error": "In our tests against measurements, in r²SCAN, electronic permittivities over 5, in transition metals' compounds, were typically 16% too high (12 crystals)."}, "notes": ["In our tests on crystals that have gaps under 1.5 eV and no Pb or Bi, the electronic permittivity was up to 40% off.", "The indices and the reflectance, at normal incidence, hold well below the gap and above the vibrations, and the polarisability is by Clausius and Mossotti's relation. A single permittivity is a mean over directions, and the single index and the reflectance follow from the mean electronic permittivity. The principal indices are listed lowest first, and the birefringence is their spread.", "Tensors have x along a and y in the plane of a and b, and a Born tensor is that of the atom at its site's listed position, with a row for each direction of the field. An element's sites are numbered in the structure's order.", "The listed frequencies are harmonic, at Γ and transverse, with each degenerate set given once, and a negative one is imaginary. Stability away from Γ wasn't calculated.", "The remaining notes are on the crystal's structure and ground state.", "r²SCAN puts Cu's and Ag's filled d levels too high, so such a compound's gap is typically 0.8 to 1.5 eV too narrow, and can close."], "caution": "Some of these results are doubtful; see the notes after them.", "values": {"static_permittivity": null, "electronic_permittivity": 6.14, "ionic_permittivity": null, "refractive_index": 2.48, "principal_refractive_indices": [2.191, 2.59, 2.63], "birefringence": 0.438, "reflectance_below_the_gap": 0.181, "electronic_polarisability_Å3_per_formula_unit": 22.5, "static_permittivity_tensor": null, "electronic_permittivity_tensor": [[4.82, 0, -0.21], [0, 6.71, 0], [-0.21, 0, 6.9]], "born_charges_e": [{"site": "Ag", "mean": 1.22, "tensor": [[1.35, 0, -0.25], [0, 1.09, 0], [0.12, 0, 1.22]]}, {"site": "V1", "mean": 4.85, "tensor": [[3.09, 0, 0.58], [0, 5.8, 0], [0.43, 0, 5.66]]}, {"site": "V2", "mean": 5.99, "tensor": [[2.85, 0, 0.52], [0, 7.75, 0], [-1.65, 0, 7.37]]}, {"site": "V3", "mean": 5.17, "tensor": [[3.22, 0, -0.25], [0, 6.94, 0], [1.07, 0, 5.34]]}, {"site": "O1", "mean": -2.91, "tensor": [[-1.53, 0, -0.19], [0, -5.92, 0], [-0.3, 0, -1.28]]}, {"site": "O2", "mean": -2.93, "tensor": [[-1.2, 0, -0.5], [0, -6.15, 0], [-0.07, 0, -1.45]]}, {"site": "O3", "mean": -2.47, "tensor": [[-1.68, 0, -0.69], [0, -4.86, 0], [-0.59, 0, -0.87]]}, {"site": "O4", "mean": -1.31, "tensor": [[-1.49, 0, -0.49], [0, -0.54, 0], [-0.76, 0, -1.9]]}, {"site": "O5", "mean": -2.45, "tensor": [[-0.71, 0, -0.25], [0, -1.22, 0], [-0.3, 0, -5.42]]}, {"site": "O6", "mean": -1.33, "tensor": [[-1.36, 0, 1.03], [0, -0.8, 0], [1.0, 0, -1.82]]}, {"site": "O7", "mean": -1.44, "tensor": [[-1.45, 0, 0.8], [0, -0.87, 0], [1.38, 0, -1.99]]}, {"site": "O8", "mean": -2.4, "tensor": [[-1.09, 0, -0.31], [0, -1.22, 0], [-0.32, 0, -4.87]]}], "infrared_active_frequencies_cm-1": [30, 71, 83, 86, 98, 115, 151, 184, 212, 216, 241, 248, 254, 270, 278, 301, 306, 309, 315, 385, 447, 457, 485, 516, 520, 562, 588, 620, 720, 827, 925, 953, 1001], "permittivity_that_each_adds": null, "other_optical_frequencies_cm-1": [-24, 43, 63, 76, 111, 135, 154, 157, 186, 201, 222, 226, 228, 239, 256, 270, 277, 296, 303, 310, 313, 342, 374, 436, 474, 490, 498, 536, 614, 656, 721, 740, 791, 945, 948, 1012], "highest_polar_longitudinal_frequency_cm-1": 1018}, "structure": {"cell": {"a": 7.245, "b": 3.559, "c": 12.131, "beta": 107.24}, "sites": [["Ag", "2e", 0.1879, 0.25, 0.184], ["V", "2e", 0.6839, 0.25, 0.042], ["V", "2e", 0.7395, 0.25, 0.3078], ["V", "2e", 0.8819, 0.25, 0.5766], ["O", "2e", 0.0456, 0.25, 0.4293], ["O", "2e", 0.1772, 0.25, 0.6742], ["O", "2e", 0.3983, 0.25, 0.9592], ["O", "2e", 0.524, 0.25, 0.2218], ["O", "2e", 0.6914, 0.25, 0.4484], ["O", "2e", 0.7823, 0.25, 0.6794], ["O", "2e", 0.8024, 0.25, 0.9473], ["O", "2e", 0.855, 0.25, 0.1752]], "relaxed_in": "r²SCAN", "starting_structure": "a calculated one from the Materials Project"}, "ground_state": {"method": "r²SCAN", "program": "dft", "energy_above_hull_meV_per_atom": 0, "magnetic_order": "none"}, "notes_on_the_results": {"notes": ["The least direct gap is only 0.99 eV in r²SCAN, whose gaps are usually too narrow, so the electronic permittivity and the figures that grow with it may be too large. In our tests r²SCAN's ε∞ was 7% above measurement in GaAs, but 29% in Cu₂O, whose band edge has d states.", "The static permittivity is too unsure to count as a result. A vibration at Γ is imaginary, at 24i cm⁻¹, so in r²SCAN the crystal would distort, unless zero-point motion or heat holds it. The ions' response holds only at a minimum. Moving the atoms along the vibration at 24i cm⁻¹ would lower the space group to P-1. As calculated, the static permittivity would be 270 along b, and from 7.01 to 26.9 in the plane of a and c, with a mean of 101.", "The lowest optical vibration's kinetic energy is 76% V and 22% O, and the highest one's 74% O and 26% V.", "By site, the lowest vibration's kinetic energy is 75% V2 and 19% O4.", "The structure's symmetry forbids piezoelectricity."]}, "run_times": {"this_property": ["r²SCAN DFPT Γ-point phonons, permittivity and Born charges with their ground state (24 atoms, 72 k-points, further k-points of its own for the field's response): 8 s on one H100 GPU.", "r²SCAN DFPT Γ-point phonons with their ground state (24 atoms, 336 k-points): 11 s on one H100 GPU.", "Together these used 19 s of an H100."]}}